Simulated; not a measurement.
{"formula": "Ba4Cd3Tl", "space_group": "I4/mmm", "property": "optical response and colour of a metal", "method": {"name": "r²SCAN", "program": "dft", "known_error": "In our tests on 21 metals, its reflectance near 633 nm missed the measured one by 4 percentage points in the median, but by 19 to 28 in copper, TiN and AuAl₂, and in an earlier test by 38 in VN."}, "notes": ["The spectrum is that of independent particles, without local fields or spin–orbit coupling. The free electrons' damping isn't calculated, but taken as 0.1 eV. The transitions between bands are smeared by 0.1 eV, and their lifetimes, which would smooth peaks and dips, are left out.", "A reflectance is a flat surface's at normal incidence, and the colour is that of its mirror reflection in daylight. They and ε are means over polarisations. The film is free-standing and has that mean ε, and the sunlight is AM1.5G. The sphere is far smaller than the wavelength, and a value for a range is a mean over photon energy. The dip is the lowest clear local minimum from 390 to 750 nm, and its place is only rough.", "The lowest plasmon is taken as the first energy at which ε₁ rises through zero with an ε₂ under 2, or under 5 if that zero is sharp. The strongest peak of energy loss can lie far higher."], "structure": {"cell": {"a": 5.999, "c": 16.962}, "sites": [["Ba", "8g", 0, 0.5, 0.1248], ["Cd", "2a", 0, 0, 0], ["Cd", "4e", 0, 0, 0.2503], ["Tl", "2b", 0, 0, 0.5]], "relaxed_in": "r²SCAN", "starting_structure": "a calculated one from the Alexandria database"}, "values": {"unscreened_plasma_energy_of_free_electrons_eV": 3.42, "polarisation_of_plasmon_and_onset": "none, as they are those of the mean ε", "lowest_plasmon_eV": 7.62, "interband_onset_eV": null, "reflectance_percent": {"450 nm": 63, "550 nm": 62, "633 nm": 60, "650 nm": 59}, "permittivity_at_633_nm": {"ε1": -7.1, "ε2": 14}, "dip_in_reflectance": {"wavelength_nm": 740, "reflectance_percent": 55}, "interband_ε2": {"0.5 eV": 58, "0.75 eV": 39, "1 eV": 25, "1.25 eV": 16, "1.5 eV": 12, "2 eV": 13, "3 eV": 3.3, "5 eV": 2.4}, "plasmonic_quality_−ε1/ε2_at_633_nm": 0.51, "colour_CIELAB": {"L*": 83, "a*": -2, "b*": 1, "C*": 2}, "sunlight_absorbed_by_an_opaque_piece_percent": 37, "daylight_through_a_10_nm_film_percent": 37, "width_of_hyperbolic_range_eV": 0.0, "absorption_of_a_small_sphere_in_water_um2_per_um3": {"400 to 700 nm": 40, "700 to 1350 nm": 8.0}, "mean_interband_ε2_from_800_to_2500_nm": 27}, "ground_state": {"method": "r²SCAN", "program": "dft", "energy_above_hull_meV_per_atom": 0, "magnetic_order": "none"}, "notes_on_the_results": {"notes": ["The mean ε₁ first rises through zero at 3.47 eV, but with an ε₂ of 3.6 that is too damped to count as a plasmon. With such a loss a zero counts only if its width is under a fifth of its energy, and this one's width is 1.34 eV. The lowest zero that is sharp, or has little loss, is the plasmon at 7.62 eV. By axis, the lowest plasmons are: 7.63 eV (a zero at 3.47 eV is too damped) across c and 7.62 eV (a zero at 3.46 eV is too damped) along c.", "Up to 8 eV, the mean ε₂ of the transitions between bands has a local peak of 7.4 at 4.1 eV. It is already over 1 at 0.3 eV, the lowest energy that is looked at, so no onset is given. A clear window, in which it stays under 1 just above the plasmon, is looked for only where the plasmon lies under 5 eV.", "Between 0.5 and 5 eV, a small sphere of it in water absorbs with its most prominent peak at 4.84 eV, where its cross-section for each volume is 162 μm² per μm³ and ε is −2.3 + 2.7i. The sphere's plasmon needs ε₁ near −3.5 and a small ε₂."]}, "run_times": {"this_property": ["r²SCAN single point with independent-particle optics (8 atoms, 200 k-points, 100-point k-mesh for the optics, 159 bands, k·p interpolation between the k-points): 1.7 min on 4 vCPUs (Intel Xeon)."]}}